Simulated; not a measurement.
{"formula": "MgTe", "space_group": "P6_3mc", "property": "point defect", "of": {"defect": "Mg vacancy"}, "method": {"name": "r²SCAN+rVV10 supercell at one k-point, searched from several starting structures in PBEsol, corrected for its size, and set against HSE06's band edges", "program": "VASP 6.6.1, with our DFT code for the band edges and the permittivity, and pydefect 0.10.1 for the correction", "known_error": "This sort of defect wasn't checked systematically, but donors' levels deeper than 0.1 eV were 0.4 eV from measured ones on average, and anion vacancies' 0.6 eV; formation energies were 0.5 eV off for Schottky and Frenkel pairs, nearly all in halides, and a like calculation of neutral oxygen vacancies was 0.8 eV off."}, "notes": ["Charges from +4 to −2 were calculated, in a supercell of 48 atoms whose images lie 11.8 Å apart. There, at one mean-value k-point, away from Γ, VASP relaxed 40 defect structures with PBEsol, and then, with r²SCAN+rVV10, the best at each charge that the defect held. A relaxation stops, often at its first step in the second functional, once it is predicted to gain under 4 meV more in the first or 8 meV in the second, and that gain is counted. One that runs out of steps may have up to 50 meV left. The size correction (after Kumagai and Oba) uses a static permittivity of 7.1 to 7.5 by axis.", "The band edges are HSE06's, by our DFT code, 3.4 eV apart. Aligned by the mean electrostatic potential, HSE06's valence-band top lies 0.27 eV below r²SCAN+rVV10's, and its conduction-band bottom 0.03 eV below r²SCAN+rVV10's, whose gap is 3.14 eV with the supercell's settings. These values leave out spin–orbit coupling, which narrows the ground state's gap by 0.26 eV. Unless it is said below, a deep level stays put while those edges move, so its depth changes by that edge's shift.", "The remaining notes are on the crystal's structure and ground state.", "The gap in r²SCAN+rVV10 is typically 20 to 30% too narrow, by our tests.", "With spin–orbit coupling a gap in r²SCAN+rVV10 is usually too narrow, so it needn't be nearer the real one than the gap without."], "caution": "Some of these results are doubtful; see the notes after them.", "values": {"stable_charges": null, "transition_levels": null, "formation_energy_with_fermi_level_at_valence_band_top_eV": null, "formation_energy_with_fermi_level_in_mid_gap_eV": null}, "structure": {"cell": {"a": 4.56, "c": 7.424}, "sites": [["Mg", "2b", "1/3", "2/3", 0], ["Te", "2b", "1/3", "2/3", 0.3762]], "relaxed_in": "r²SCAN+rVV10", "starting_structure": "a measured one from the Crystallography Open Database"}, "ground_state": {"method": "r²SCAN+rVV10", "program": "our DFT code", "energy_above_hull_meV_per_atom": 0, "magnetic_order": "none"}, "notes_on_the_results": {"notes": ["The defect's levels aren't settled, since at a charge of +2 the whole cell rearranged. Started from the same rearrangement, the perfect supercell gains nothing that matters in PBEsol, so the rearrangement is the defect's own, and reaches too far for this cell.", "The study goes on without counting those runs of the defect, so none of the numbers below is settled. As the Fermi level rises through the gap, the defect's charge goes from +2 to −1, then −2. (+2/−1) isn't settled: at a charge of 0, a further hole may well be held like the one before it, but this method can't show by how much. The charge of +2 may not be stable at all, since the state at a charge of 0 may lie lower. (−1/−2) lies 1.67 eV above the valence-band top and 1.71 eV below the conduction-band bottom: its hole traps itself on a single Te (one with 3 Mg neighbours). That comes from the closed shell's own orbital, counted from the band edge, which avoids the self-interaction that spreads such a carrier. This level moves with that edge, so HSE06's shift is no part of its depth.", "At a charge of −2, its 4 nearest Te (at first 2.79 Å away) move about 0.15 Å inwards. At a charge of +2, one Te atom nearby moves 3.3 Å, into the empty site, and then has 3 Te at 2.97 Å. At a charge of −1 the defect has the trapped hole. 74% of its orbital is on one Te. The Te's 3 bonds to Mg, of 2.72 Å, lengthen by 0.12 Å. The Te moves 0.34 Å relative to those neighbours.", "Formation energy, not settled: 1.35 eV with the Fermi level in mid-gap (1.44 eV at the valence-band top and −2.03 eV at the conduction-band bottom), under the conditions of growth that favour the defect most, with a chemical potential, counted from the element at 0 K, of −1.97 eV for Mg, in equilibrium with solid MgTe₂ from the Materials Project. Under the conditions that favour it least, it costs 1.97 eV more. Where the energy is below zero, the defect would form until it had moved the Fermi level.", "At a charge of −1 the defect can capture an electron from the conduction-band bottom, which frees 1.71 eV. Its luminescence isn't settled, since its levels aren't, so these numbers are only for information. The atoms then move, by 4.9 amu^½ Å in mass-weighted distance, and give 0.40 eV to phonons, so the emission peaks at 1.31 eV. Of that relaxation, 0.09 eV is the correction for the cell's size, mostly for the ions' polarisation beyond it. The motion and its forces are only those within the cell. By the forces that set off that motion, the phonons' mean energy is 26 meV, and so the Huang–Rhys factor is 16. That makes the band 0.24 eV wide at half its height in the cold, and 0.35 eV at 300 K. The two states' parabolas cross 1.1 eV up, which is the classical barrier to capture without light. Any error in HSE06's gap passes into these energies.", "At a charge of +4, +2, +1 and 0 at least one starting structure didn't settle, or rearranged the whole cell, and is left out. At a charge of 0 or above, the vacancy's holes can bond the anions around it in many ways. So further starting structures brought those anions together, or moved one towards the empty site. The most promising new structures, if any, were also relaxed in r²SCAN+rVV10, and count where it finds them clearly lower. A still lower one isn't ruled out.", "These further numbers aren't settled. Another state at a charge of +2 isn't counted, since the whole cell rearranged. A state at a charge of 0 isn't counted, since this method can't put a further, loosely held hole on the same footing as the trapped first one. If they are counted, then by r²SCAN+rVV10's own states, at +4, +3, +2, +1, 0, −1 and −2, without the trapped one, (+2/0) lies 0.70 eV above the valence-band top, and (0/−1) lies 0.86 eV above the valence-band top.", "At a charge of +2 it has in effect become Te on Mg's site beside a vacancy of Te. No barrier to that change was calculated, so a plain vacancy may persist, with other levels. Only the nearest neighbours are listed, so longer bonds may be left out."]}, "run_times": {"this_property": ["Our DFT code, r²SCAN single point, 2 runs (4 atoms): 3 s (75 k-points) and 6 s (320 k-points) on 4 vCPUs.", "Our DFT code, r²SCAN single point with band energies, 3 runs (4 atoms): from 3 s (75 k-points, bands at 3 k-points) to 10 s (75 k-points, bands at 60 k-points) on 4 vCPUs, summing to 22 s.", "Our DFT code, HSE06 single point with band energies (4 atoms, 48 k-points, bands at 3 k-points): 19 s on 16 vCPUs (AMD EPYC).", "Our DFT code, r²SCAN DFPT Γ-point phonons, permittivity and Born charges with their ground state (4 atoms, 75 k-points, 320-point k-mesh for the density and further k-points of its own for the field's response): 35 s on 4 vCPUs (Intel Xeon 6975P-C).", "pydefect, finite-size charge corrections, 48 runs: 2 to 4 s each on 4 vCPUs, summing to 1.9 min.", "Its runs, timed or not, include those on the perfect crystal, and any on an element, but not those behind its hull of competing phases."]}}